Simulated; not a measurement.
{"formula": "CuAu2InO6", "space_group": "C2/c", "property": "Seebeck coefficient against doping and temperature", "of": {"carriers": "electrons"}, "method": {"name": "Boltzmann equation at a constant relaxation time, on r²SCAN's bands with spin–orbit coupling and without rVV10", "program": "The DFT code and BoltzTraP2 26.3.1", "known_error": "In our tests on 18 doped crystals with gaps under 1 eV in r²SCAN, it missed 76 measured coefficients by 24 μV/K in the median, and nine in ten by under 100."}, "notes": ["BoltzTraP2 interpolated the bands from 238 k-points that symmetry leaves distinct, and misses further points near the edges by about 1 meV.", "Each mass is that of one parabolic band with as many electrons and the same conductivity or Seebeck coefficient. Those are of the electrons alone, and count the undoped crystal's own among them.", "The values without an axis are for grains of all orientations side by side. In so low a symmetry the axes are the conductivity's principal ones, which are found anew at each doping and temperature.", "While one sign of carrier conducts, the coefficient depends on how the relaxation time changes with energy, and not on its length. The second set of values has scattering in proportion to the density of states, which in doped crystals missed measurements by more, nearly always falling short, and sometimes had the wrong sign.", "The highest power factor is sought among the dopings of 10¹⁷ to 10²¹ per cm³ that give the coefficient the carriers' own sign, and leave the Fermi level within 0.5 eV of the gap.", "Doping only moves the Fermi level in the static crystal's bands, which is crude at 10²¹ per cm³. Phonon drag and polarons are left out, and whether the crystal can be so doped or so heated isn't calculated.", "The remaining notes are on the crystal's structure and ground state.", "r²SCAN binds monovalent Cu in oxides too weakly against divalent Cu and the metal, by about 0.1 eV for each Cu atom in our test against measurement. So it makes Cu₂O unstable against CuO and Cu, though the real one is stable.", "r²SCAN+rVV10 puts Cu's and Ag's filled d levels too high, so such a compound's gap is typically 0.8 to 1.5 eV too narrow, and can close."], "caution": "Some of these results are doubtful; see the notes after them.", "structure": {"cell": {"a": 11.459, "b": 6.509, "c": 7.006, "beta": 103.86}, "sites": [["Cu", "4e", 0, 0.1214, 0.25], ["Au", "8f", 0.247, 0.3656, 0.2444], ["In", "4e", 0, 0.6305, 0.25], ["O", "8f", 0.069, 0.3309, 0.1358], ["O", "8f", 0.079, 0.0884, 0.6492], ["O", "8f", 0.195, 0.3876, 0.8587]], "relaxed_in": "r²SCAN+rVV10", "starting_structure": "a calculated one from the Alexandria database"}, "values": {"net_doping_per_cm3": [1e+18, 1e+19, 1e+20, 1e+21], "seebeck_coefficient_microvolt_per_K": {"300 K": [-677, -479, -281, -88], "600 K": [-480, -524, -333, -134], "900 K": [-168, -255, -346, -163]}, "seebeck_coefficient_with_scattering_by_density_of_states_microvolt_per_K": {"300 K": [-647, -449, -255, -70], "600 K": [-553, -504, -310, -110], "900 K": [-277, -329, -329, -138]}, "seebeck_coefficient_by_axis_microvolt_per_K": {"best conducting": {"300 K": [-673, -474, -276, -78], "600 K": [-491, -516, -321, -143], "900 K": [-191, -274, -352, -166]}, "second": {"300 K": [-682, -484, -286, -99], "600 K": [-568, -534, -342, -120], "900 K": [-283, -338, -342, -153]}, "third": {"300 K": [-672, -474, -278, -111], "600 K": [206, -513, -373, -189], "900 K": [326, 229, -312, -222]}}, "conductivity_over_relaxation_time_1e18_per_ohm_m_s": {"300 K": [0.015, 0.15, 1.5, 14], "600 K": [0.023, 0.12, 1.2, 11], "900 K": [0.24, 0.27, 0.97, 8.2]}, "conductivity_over_relaxation_time_by_axis_1e18_per_ohm_m_s": {"best conducting": {"300 K": [0.024, 0.24, 2.4, 20], "600 K": [0.033, 0.18, 1.8, 16], "900 K": [0.35, 0.4, 1.5, 13]}, "second": {"300 K": [0.021, 0.21, 2.1, 19], "600 K": [0.031, 0.18, 1.8, 15], "900 K": [0.29, 0.34, 1.3, 11]}, "third": {"300 K": [0.0013, 0.013, 0.12, 1.1], "600 K": [0.0045, 0.012, 0.11, 1.1], "900 K": [0.084, 0.075, 0.12, 1.1]}}, "undoped_seebeck_coefficient_microvolt_per_K": {"600 K": -283, "900 K": -156}, "undoped_seebeck_coefficient_with_scattering_by_density_of_states_microvolt_per_K": {"600 K": -444, "900 K": -269}, "undoped_seebeck_coefficient_by_axis_microvolt_per_K": {"best conducting": {"600 K": -294, "900 K": -180}, "second": {"600 K": -462, "900 K": -275}, "third": {"600 K": 474, "900 K": 335}}, "undoped_conductivity_over_relaxation_time_1e18_per_ohm_m_s": {"600 K": 0.017, "900 K": 0.24}, "undoped_conductivity_over_relaxation_time_by_axis_1e18_per_ohm_m_s": {"best conducting": {"600 K": 0.025, "900 K": 0.35}, "second": {"600 K": 0.022, "900 K": 0.28}, "third": {"600 K": 0.0055, "900 K": 0.085}}, "undoped_carriers_of_each_sign_per_cm3": {"600 K": 1e+18, "900 K": 1.7e+19}, "fermi_level_above_the_conduction_band_bottom_eV": {"300 K": [-0.14, -0.08, -0.02, 0.07], "600 K": [-0.32, -0.22, -0.1, 0.04], "900 K": [-0.33, -0.31, -0.19, 0.0]}, "conductivity_mass_in_electron_masses": {"300 K": [1.8, 1.8, 1.8, 2.1], "600 K": [2.3, 2.3, 2.3, 2.7], "900 K": [3.0, 3.0, 3.0, 3.5]}, "seebeck_mass_in_electron_masses": {"300 K": [4.1, 4.1, 4.1, 3.1], "600 K": [3.1, 3.1, 3.1, 2.6], "900 K": [2.6, 2.6, 2.6, 2.3]}, "highest_power_factor_over_relaxation_time_1e10_W_per_m_K2_s": {"300 K": 16, "600 K": 21, "900 K": 22}, "doping_at_that_power_factor_per_cm3": {"300 K": 3e+20, "600 K": 5e+20, "900 K": 7e+20}, "seebeck_coefficient_at_that_power_factor_microvolt_per_K": {"300 K": -176, "600 K": -190, "900 K": -193}, "gap_of_these_bands_eV": 0.72}, "ground_state": {"method": "r²SCAN+rVV10", "program": "dft", "energy_above_hull_meV_per_atom": 44, "magnetic_order": "none"}, "notes_on_the_results": {"notes": ["The undoped crystal's own electrons and holes change the coefficient by 10 μV/K or more up to 10¹⁸ per cm³ at 600 K and up to 10²⁰ at 900 K, and the second set's often at heavier doping and lower temperature too. Those values hang on the gap, and on giving electrons and holes the same relaxation time. r²SCAN usually makes a gap too narrow. HSE06 gives these bands a gap of 1.81 eV.", "The bands have a gap of 0.72 eV, against a gap of 0.74 eV without spin–orbit coupling.", "Within 0.3 eV of their bottom, the conduction bands have minima at the zone-boundary point k = (0.5, 0.5, −0.5) (2 valleys) and at a point near k = (1, 0.36, −0.5) (2 valleys, 0.19 eV higher). Here k is in the reciprocal axes of the conventional cell. Valleys with a barrier of under 15 meV between them count as one.", "The undoped values hang on the gap, and the coefficient above all on the assumption that electrons and holes have the same relaxation time. At 300 K the gap is too wide for the sums to give them."]}, "run_times": {"this_property": ["r²SCAN single point (20 atoms, 48 k-points): 14 s on 4 vCPUs (AMD EPYC).", "r²SCAN single point (20 atoms, 180 k-points): 15 s on 16 vCPUs (AMD EPYC).", "r²SCAN single point with band energies, 3 runs (20 atoms, 96 k-points): from 10 s (bands at 15 k-points) to 18 s (bands at 150 k-points) on 16 vCPUs (AMD EPYC), summing to 43 s.", "r²SCAN+SOC single point with band energies, 3 runs (20 atoms, 72 k-points): from 41 s (bands at 112 k-points) to 1.9 min (bands at 111 k-points) on 16 vCPUs, summing to 3.7 min.", "BoltzTraP2, band interpolation and Boltzmann transport (20 atoms, 11 bands, 238 irreducible k-points): 4 s on 4 vCPUs (AMD EPYC).", "BoltzTraP2, band interpolation and search for valleys (20 atoms, 11 bands, 238 irreducible k-points): 2 s on 4 vCPUs (AMD EPYC).", "Together these used 76 vCPU-minutes."]}}